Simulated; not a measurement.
{"formula": "C26H24N2O10S2Zn", "space_group": "P-1", "property": "band gap", "method": {"name": "HSE06, without phonons or spin–orbit coupling, but for the values that name the coupling", "program": "dft", "known_error": ""}, "notes": ["HSE06's band edges were sought on its k-mesh, at points where the ground state's bands lie at or near their edges, and where its own levels pointed to a narrower gap. So a place that symmetry doesn't fix is usually taken from those bands, and is only rough.", "Coordinates of k are in the reciprocal axes of the conventional cell."], "values": {"band_gap_eV": 3.56, "gap_type": "indirect, but nearly direct", "valence_top_at": "Γ", "conduction_bottom_at": "near k = (0.28, 0.36, 0.54)", "least_direct_gap_eV": 3.58, "least_direct_gap_at": "Γ", "band_gap_with_spin_orbit_eV": 3.56}, "structure": {"cell": {"a": 8.229, "b": 8.876, "c": 8.975, "alpha": 77.23, "beta": 86.33, "gamma": 75.01}, "sites": [["N", "2i", 0.0429, 0.0508, 0.7556], ["H", "2i", 0.1297, 0.2432, 0.3422], ["H", "2i", 0.1565, 0.4655, 0.1105], ["H", "2i", 0.177, 0.49, 0.9062], ["H", "2i", 0.2404, 0.7685, 0.8664], ["H", "2i", 0.2892, 0.5519, 0.398], ["H", "2i", 0.2879, 0.2699, 0.7679], ["H", "2i", 0.361, 0.4397, 0.0246], ["H", "2i", 0.3606, 1.0007, 0.3256], ["H", "2i", 0.377, 0.064, 0.8596], ["H", "2i", 0.4669, 0.6177, 0.7207], ["H", "2i", 0.4834, 0.2133, 0.8707], ["H", "2i", 0.4718, 0.2678, 0.5463], ["Zn", "1a", 0, 0, 0], ["C", "2i", 0.0286, 0.7345, 0.4645], ["C", "2i", 0.0585, 0.8117, 0.3115], ["C", "2i", 0.1051, 0.1861, 0.4582], ["C", "2i", 0.1193, 0.5736, 0.558], ["C", "2i", 0.1712, 0.9703, 0.6783], ["C", "2i", 0.2056, 0.0359, 0.5238], ["C", "2i", 0.2093, 0.7581, 0.2095], ["C", "2i", 0.2339, 0.4263, 0.0162], ["C", "2i", 0.2686, 0.8184, 0.7494], ["C", "2i", 0.3363, 0.9486, 0.4435], ["C", "2i", 0.3611, 0.1888, 0.8641], ["C", "2i", 0.3945, 0.7361, 0.6679], ["C", "2i", 0.4289, 0.801, 0.5144], ["O", "2i", 0.058, 0.5207, 0.6799], ["O", "2i", 0.0681, 0.2126, 0.0098], ["O", "2i", 0.2219, 0.851, 0.0835], ["O", "2i", 0.2599, 0.4932, 0.5081], ["O", "2i", 0.3193, 0.631, 0.2547], ["S", "2i", 0.247, 0.2188, 0.0359]], "relaxed_in": "r²SCAN+rVV10", "starting_structure": "a measured one from the Crystallography Open Database"}, "ground_state": {"method": "r²SCAN+rVV10", "program": "dft", "energy_above_hull_meV_per_atom": 211, "band_gap_eV": 2.65, "magnetic_order": "none"}, "notes_on_the_results": {"notes": ["Spin–orbit coupling doesn't change the gap in r²SCAN on this structure, and so is taken not to change HSE06's.", "The remaining notes are on the crystal's structure and ground state.", "Its volume ends 6% smaller than in the measured structure from which it began. The calculation leaves out thermal and zero-point expansion."]}, "run_times": {"this_property": ["HSE06 single point with band energies (65 atoms, 18 k-points, bands at 8 k-points): 75 s on 32 vCPUs (Intel Xeon).", "r²SCAN single point, 2 runs (65 atoms): 8 s (18 k-points) and 27 s (75 k-points) on 16 vCPUs.", "r²SCAN single point with band energies, 3 runs (65 atoms, 18 k-points): from 11 s (bands at 15 k-points) to 37 s (bands at 47 k-points) on 16 vCPUs, summing to 77 s.", "r²SCAN+SOC single point with band energies (65 atoms, 18 k-points, with a search for the band edges over many further k-points): 31 s on 16 vCPUs (AMD EPYC).", "Together these used 78 vCPU-minutes.", "Of these, the runs added for a study of the band edges with spin–orbit coupling (methods run: r²SCAN, r²SCAN+SOC) used 38 vCPU-minutes.", "A calculation may also rest on runs that weren't added for it."]}}